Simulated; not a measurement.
{"formula": "NbV2Sn", "space_group": "Ama2", "property": "magnetic ordering temperature, exchange couplings and magnons", "method": {"name": "r²SCAN linear response, with a classical Monte Carlo", "program": "The DFT code and UppASD 6.0.2"}, "notes": ["The spins are turned slightly, with all the electrons free to relax, and the energy is mapped on E = −Σ J e·e over pairs of unit vectors, so a positive J favours parallel spins.", "The model leaves out anisotropy, which can hold a collinear order against a small gain.", "The Curie–Weiss temperature is much rougher than an ordering temperature, and can have the wrong sign where couplings compete.", "A coupling's neighbours are the number of such pairs that an atom of its first site has, on average.", "An element's sites are numbered as they come in the structure.", "The values leave out spin–orbit coupling.", "The remaining notes are on the crystal's structure and ground state.", "r²SCAN can give a metal moments that are too large, or that the real one lacks, and can choose the wrong order."], "caution": "Some of these results are doubtful; see the notes after them.", "values": {"curie_temperature_K": null, "mean_field_temperature_K": null, "curie_weiss_temperature_K": -466, "model_keeps_the_order": false, "magnon_bandwidth_meV": null, "mean_spins_with_what_they_induce_μB": {"V1": 1.34, "V2": 0.91}, "chief_couplings": [{"pair": "V1–V1", "distance_Å": 2.55, "neighbours": 2, "spins": "opposed", "J_meV": -86.3}, {"pair": "V1–V1", "distance_Å": 5.1, "neighbours": 1, "spins": "parallel", "J_meV": 9.3}, {"pair": "V1–V1", "distance_Å": 5.1, "neighbours": 1, "spins": "parallel", "J_meV": 6.2}, {"pair": "V1–V2", "distance_Å": 3.03, "neighbours": 1, "spins": "opposed", "J_meV": -35.3}, {"pair": "V1–V2", "distance_Å": 3.03, "neighbours": 1, "spins": "parallel", "J_meV": -13.1}, {"pair": "V1–V2", "distance_Å": 3.29, "neighbours": 1, "spins": "opposed", "J_meV": -16.3}, {"pair": "V1–V2", "distance_Å": 3.29, "neighbours": 1, "spins": "parallel", "J_meV": -9.0}, {"pair": "V1–V2", "distance_Å": 4.79, "neighbours": 1, "spins": "parallel", "J_meV": 8.3}, {"pair": "V1–V2", "distance_Å": 4.79, "neighbours": 1, "spins": "opposed", "J_meV": 2.1}, {"pair": "V1–V2", "distance_Å": 5.91, "neighbours": 1, "spins": "parallel", "J_meV": 6.0}, {"pair": "V1–V2", "distance_Å": 5.91, "neighbours": 1, "spins": "opposed", "J_meV": 1.4}, {"pair": "V2–V2", "distance_Å": 3.18, "neighbours": 1, "spins": "parallel", "J_meV": -3.9}, {"pair": "V2–V2", "distance_Å": 3.18, "neighbours": 1, "spins": "parallel", "J_meV": 0.8}, {"pair": "V2–V2", "distance_Å": 5.12, "neighbours": 2, "spins": "parallel", "J_meV": 16.6}, {"pair": "V2–V2", "distance_Å": 5.12, "neighbours": 2, "spins": "parallel", "J_meV": -3.5}]}, "structure": {"cell": {"a": 5.103, "b": 7.195, "c": 7.282}, "sites": [["Nb", "4b", 0.25, 0.122, 0], ["V", "4a", 0, 0, 0.3615], ["V", "4b", 0.25, 0.3678, 0.2568], ["Sn", "4b", 0.25, 0.237, 0.6221]], "relaxed_in": "r²SCAN", "starting_structure": "a calculated one from the Open Quantum Materials Database"}, "ground_state": {"method": "r²SCAN", "program": "dft", "energy_above_hull_meV_per_atom": 44, "magnetic_order": "ferrimagnetic"}, "notes_on_the_results": {"notes": ["In this calculation it is a metal. The moment on Nb (0.19 μB) counts as induced, and not as a spin. Induced moments are by Hirshfeld's partitioning.", "All of one atom's couplings add up to: V1 +215, V2 +65.7 meV. In such a sum each counts as positive where it favours this order. The model fades them out between 12 and 24 Å, and each sum is of the faded ones, though the chief couplings are given whole. Pairs that the crystal's symmetry relates have different couplings in this order, which no Heisenberg model on a rigid lattice would give. One cause may be that the order strains the cell, so that the pairs' lengths differ from those listed by up to 0.10 Å. The couplings are therefore averaged for all but the magnons, and then add up to: V1 +182, V2 +33.0 meV. In the model, parallel spins lie 100 meV per spin above this order, with the structure held.", "Cooled in UppASD, the model ends in a spiral or canted state, 8.1 meV per spin below this order. That gain is 13.1% of the cooled state's energy. In that state the V1–V2 pairs at 3.03 Å that are parallel in this order have a mean cosine of −0.10, and the V1–V2 pairs at 3.03 Å that are opposed in this order have a mean cosine of −0.09.", "In a classical Monte Carlo (UppASD) the cooled state orders at 244 K, against 788 K in mean field. Since that state isn't the collinear order that was calculated, neither of its temperatures is given as a value. Couplings from small turns may not hold so far from the calculated order, so they suggest only that turning some spins would lower it. Pairs with the small moments of V2 carry 60% of the couplings. Such moments change their size as they turn, which the model leaves out, so the temperatures are rough. In a ferrimagnet the Curie–Weiss temperature describes only the susceptibility far above the transition, and says little about the transition itself.", "The response is on a k-mesh of 686 points, with a smearing of 0.1 eV.", "A metal's distant couplings converge slowly. In our test on 142 metals of up to 16 atoms, by the force theorem, a k-mesh 1.5 times as fine, with the couplings faded out by 36 Å, changed the mean-field temperature by a median 1%. It changed those stiffnesses and magnon speeds that we would give as values by a median 3%, and one in ten by over 14%, and it reversed the order's stability against small turns in 9 of the metals.", "The remaining notes are on the crystal's structure and ground state.", "In its magnetic order, a distortion strains the crystal by up to 0.3% and shifts atoms by up to 0.05 Å, which is averaged out in the structure that is given."]}, "run_times": {"this_property": ["r²SCAN single point (8 atoms, 108 k-points, spin-polarised, light settings): 17 s on 4 vCPUs (AMD EPYC).", "r²SCAN single point with exchange couplings (8 atoms, 686 k-points, spin-polarised): 28 min on 16 vCPUs (Intel Xeon).", "UppASD, classical Heisenberg Monte Carlo temperature scan with the model's ground state and spin waves (4 spins and 3,502 couplings per cell, supercells of some thousands of spins): 14 min on 4 vCPUs (AMD EPYC).", "Together these used 8.5 vCPU-hours."]}}